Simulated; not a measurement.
{"formula": "Tl2ThI4Br2", "space_group": "C2/m", "property": "effective masses", "method": {"name": "r²SCAN+rVV10 without spin–orbit coupling or phonons, as the bare bands' conductivity masses, averaged over each edge's carriers at 300 K", "program": "The DFT code and BoltzTraP2 26.3.1", "known_error": "We have no test on the bands of thorium, whose masses depend strongly on the functional."}, "notes": ["A carrier's mass is the harmonic mean over directions.", "The distance to the next band is the least at one k-point, among the states within 0.1 eV of the edge.", "In reality an actinide's 5f bands are much changed by spin–orbit coupling and by correlation, which are left out, so the figures for any edge that is made of them are only a rough guide.", "Coordinates of k are in the reciprocal axes of the conventional cell.", "The remaining notes are on the crystal's structure and ground state.", "Without spin–orbit coupling, the gap in r²SCAN+rVV10 of a halide of Tl or Pb is typically about 10% too narrow.", "With spin–orbit coupling a gap in r²SCAN+rVV10 is usually too narrow, so it needn't be nearer the real one than the gap without."], "caution": "Some of these results are doubtful; see the notes after them.", "structure": {"cell": {"a": 13.425, "b": 8.23, "c": 8.213, "beta": 126.2}, "sites": [["Tl", "4i", 0.2387, 0, 0.728], ["Th", "2a", 0, 0, 0], ["I", "8j", 0.0531, 0.2591, 0.3115], ["Br", "4i", 0.2499, 0, 0.1509]], "relaxed_in": "r²SCAN+rVV10", "starting_structure": "a calculated one from the Alexandria database"}, "values": {"electron_mass_mₑ": 0.55, "electron_masses_by_direction_mₑ": {"at 13° from the normal to the ab plane": 1.3, "across that direction": 0.43}, "electron_density_of_states_mass_mₑ": 0.58, "effective_density_of_conduction_states_at_300_K_per_cm3": 1.1e+19, "conduction_bottom_at": "zone-boundary point k = (1, 0, 0)", "distance_to_the_next_conduction_band_eV": 0.31, "hole_mass_mₑ": 1.2, "hole_masses_by_direction_mₑ": {"along b": 0.63, "at 5° from c": 1.6, "at 5° from the normal to the bc plane": 4.9}, "hole_density_of_states_mass_mₑ": 1.8, "effective_density_of_valence_states_at_300_K_per_cm3": 6e+19, "valence_top_at": "Γ", "distance_to_the_next_valence_band_eV": 0.07}, "ground_state": {"method": "r²SCAN+rVV10", "program": "dft", "energy_above_hull_meV_per_atom": 41, "magnetic_order": "none"}, "notes_on_the_results": {"notes": ["With spin–orbit coupling the valence top is at a point near k = (0.42, 0, −0.04), so the holes' masses may differ from these."]}, "run_times": {"this_property": ["r²SCAN+rVV10 single point with band energies, 6 runs (9 atoms, 3×3×3 k-mesh): from 7 s (bands at 44 k-points) to 26 s (bands at 320 k-points) on 16 vCPUs (Intel Xeon), summing to 1.9 min.", "BoltzTraP2, band interpolation and Boltzmann transport (9 atoms, 7 bands, 630 irreducible k-points): 25 s on 4 vCPUs (AMD EPYC).", "Together these used 32 vCPU-minutes."]}}